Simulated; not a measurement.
{"formula": "AgPb(CO3)2", "space_group": "C2/c", "property": "magnetic ground state among collinear orders", "method": {"name": "r²SCAN", "program": "dft", "known_error": "On insulators without a U in our tests, it told rightly whether a magnet has a net moment or is an antiferromagnet in 124 of 135, missed measured ordered moments by 0.4 μB on average, and gave an order to 9 of 22 that really have none. Its competing phases and elements may have used any of our builds. Put on one zero, their energies agreed within 0.13 meV per atom in nine of ten, but about one magnetic run in fifty ended in another state."}, "notes": ["The moments are spins alone, and a site's is that within a sphere whose radius is about 0.4 of its atom's shortest bond.", "A label such as O2 counts that element's sites, in the structure's order.", "The values with spin–orbit coupling rest on a further run, with no atom moved and the spins started along c. All the others leave it out."], "caution": "Some of these results are doubtful; see the notes after them.", "structure": {"cell": {"a": 8.628, "b": 9.492, "c": 6.374, "beta": 100.21}, "sites": [["Ag", "4e", 0, 0.0986, 0.25], ["Pb", "4e", 0, 0.6448, 0.25], ["C", "8f", 0.2292, 0.3663, 0.2324], ["O", "8f", 0.1261, 0.4425, 0.1165], ["O", "8f", 0.1392, 0.0839, 0.6705], ["O", "8f", 0.2077, 0.2324, 0.2512]], "relaxed_in": "r²SCAN", "starting_structure": "a calculated one from the Alexandria database"}, "values": {"magnetic_order": "antiferromagnetic", "kind_of_order_is_decided_in_this_method": true, "net_moment_μB_per_formula_unit": 0.0, "site_moments_μB": {"Ag": [0.36, -0.36], "O2": [0.06, -0.06], "O3": [0.05, -0.05]}, "with_spin_orbit": {"sizes_of_spin_moments_μB": {"Ag": 0.36}}, "without_it_on_the_same_k_points": {"sizes_of_spin_moments_μB": {"Ag": 0.36}}, "list_of_orders": [{"order": "the ground state's order (spins opposed in none of the Ag–Ag pairs at 3.70 Å and all at 5.67 Å)", "energy_meV_per_magnetic_atom": -45}, {"order": "spins opposed in half of the Ag–Ag pairs at 3.70 Å and half at 5.67 Å", "energy_meV_per_magnetic_atom": -44}, {"order": "spins opposed in all of the Ag–Ag pairs at 3.70 Å and none at 5.67 Å", "energy_meV_per_magnetic_atom": -43}, {"order": "spins opposed in none of the Ag–Ag pairs at 3.70 Å and half at 5.67 Å", "energy_meV_per_magnetic_atom": -18.6}, {"order": "parallel spins (0.2 μB on Ag)", "energy_meV_per_magnetic_atom": 0}]}, "ground_state": {"method": "r²SCAN", "program": "dft", "energy_above_hull_meV_per_atom": 26}, "notes_on_the_results": {"notes": ["By their coarse meshes of k-points, the list's energies can be several meV off.", "Spins are parallel out to 3.70 Å, and opposed in all of the Ag–Ag pairs at 5.67 Å and in none at 6.37 Å. The spins form alternating (100) layers, 4.2 Å apart.", "This is the lowest state found from 17 collinear starts. The list's distances and energies, per Ag, are from rougher runs with fewer k-points, on the structure relaxed from parallel spins. With the two compared states relaxed and with the full k-points, this state lies 44 meV per Ag below parallel spins. The list leaves out further states, from −18.0 up. In the list, the state at 0 is a metal.", "The ground state's band edges weren't searched for again with spin–orbit coupling, so its gap with that may be too wide.", "Without a U, the gap in r²SCAN of a compound with moments on an open d shell can be several times too narrow."]}}